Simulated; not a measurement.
{"step": "Ru(C2H5)Cl3* + H* → RuCl3* + C2H6*", "face": "RuAl(100)", "about": "Part of a network of reactions for the thermal atomic layer deposition of RuAl on itself. The slab was cut from the crystal at rev-vdW-DF2's lattice (a = 2.993 Å), and is 8.8 Å thick, with its lowest 57% of atoms held and Al outermost. In rev-vdW-DF2 it had the lowest surface energy of 8 endings of 5 low-index faces that aren't polar, each in its smallest cell, at chemical potentials midway between those of the film's equilibria with its two neighbouring solids. In rev-vdW-DF2's tests of this slab with Cl, CO and an adatom, a finer k-mesh than the energies' moved an energy of adsorption by up to 0.02 eV (0.9%), a wider cell (where the site was the same) by 0.02 eV (0.9%), and more held layers by 0.02 eV (1.2%), where the percentages are of those energies' mean size.", "method": "Plane-wave PAW DFT in our DFT code. rev-vdW-DF2 made the structures and vibrations, from starts that learned potentials proposed, and r²SCAN+rVV10, optB88-vdW and RPBE are single points on those structures. optB88-vdW is close kin to rev-vdW-DF2, so their agreement shows little, and RPBE has no dispersion, so it binds large fragments too weakly. A star marks what is adsorbed. Each fragment is alone in its cell on a clean face, where a film that grows is crowded and rough. Energies are electronic, with no zero-point energy unless they say so. The slab is Al48Ru36, with its lowest 48 atoms held, in a cell of 1.07 nm² by 30 Å, with a dipole correction. Its k-mesh is 2×2 shifted for structures and 3×3 for energies, which are extrapolated from a Gaussian smearing of 0.2 eV. Each energy had a search for lower electronic states. rev-vdW-DF2's also tested for a magnet, and the other methods have spin only where it found one. Wavenumbers are with the slab held still, so by the reduced mass the stretch of a bond to one of its atoms is too low, by up to about half where that atom is much the lighter. Reactants and products are each at their lowest found, and apart, from runs that aren't among those timed here. Atoms count as bonded within 1.22 times the sum of their covalent radii plus 0.1 Å, and hollows of different stacking aren't told apart.", "search": "The learned potential PET-MAD began 18 scans and 40 guesses with the bonds half made, and refined the lowest, which it also tried at 24 other places. Another learned potential climbed from 32 copies of the lowest tops. DFT tried 2 of the lowest paths, and a lower one may exist. Moves between sites and conformers are taken to be faster than the step. One calculator jumped between all these structures, which is the likely cause of any warning on its trajectory's energy.", "known_errors": ["Against 15 barriers of small molecules on Ru, Rh, Ir and NiAl, derived from measurements (three are those of functionals that match molecular beams, one of them RPBE), the mean absolute error was 0.41 eV (46% of the mean size) in rev-vdW-DF2, 0.50 (55%) in r²SCAN+rVV10, 0.35 (39%) in optB88-vdW and 0.16 (18%) in RPBE. On average rev-vdW-DF2 put the 7 from the gas 0.56 eV (77%) too low, the 5 splittings on the surface 0.29 eV (31%) too low and the 3 recombinations 0.28 eV (22%) too high. In rev-vdW-DF2, 29 differences between them of over 0.2 eV (0.87 on average) were 58% off, and 86% had the right sign. So rev-vdW-DF2 missed our pass mark (0.2 eV and 25%, with differences under 50% off and 85% right in sign). RPBE met it. Trends between faces are barely tested. No measured case had a halogen, a precursor or a large ligand, or was on Mo or a silicide.", "In all 26 whole reactions that were checked against tabulated enthalpies (of metal halides, carbonyls and RuO₄), all four methods put the way from the gaseous precursor to the film too far uphill, by a mean 1.6 to 1.9 eV a molecule (47% to 57% of the mean size). Their spread doesn't show this error, and how it's shared among the steps is unknown.", "A random 162 steps were searched again on PET-MAD alone, about three times as hard and from another seed. In rev-vdW-DF2 its top was over 0.1 eV lower (about 14% of a typical barrier) in 24, and that much higher in 11. Only 10 of the lower ones were converged saddles that lead to the products, and those were at most 0.5 eV lower.", "As a test of the program alone, VASP made r²SCAN+rVV10 single points on the same structures for 1099 steps of smaller fragments without spin. Its barriers differed from our DFT code's by a mean 0.004 eV (0.6% of their mean size), and by at most 0.03."], "outcome": "The top is a saddle that was converged on DFT's forces, with a negative curvature along its mode. DFT relaxations from its two sides gave the structures before and after it. Those could stop at 0.05 eV/Å, so either may be a shelf and no true minimum.", "top_above_the_reactants_eV": {"r²SCAN+rVV10": 0.56, "optB88-vdW": 0.62, "RPBE": 0.4}, "reaction_energy_eV": {"rev-vdW-DF2": 0.36, "r²SCAN+rVV10": 0.48, "optB88-vdW": 0.34, "RPBE": -0.14, "range": "0.62 eV, 188% of their mean size (0.14 eV without RPBE)", "signs": "differ, but only by RPBE's"}, "rates": {"about": "By transition-state theory, at kT/h over the highest in free energy of the top and the two sides, with no tunnelling, diffusion or count of equivalent paths. Where two fragments meet, a constant is per site, and is to be multiplied by both coverages. The adsorbate's atoms vibrate harmonically on a rigid slab, with imaginary modes and those under 50 cm⁻¹ raised to that, which understates the entropy of what is loosely bound.", "°C": [200, 300, 400], "forward": {"rev-vdW-DF2_zero_point_change_to_the_top_eV": 0.04, "rev-vdW-DF2_prefactor_over_the_top_at_300_°C_per_s": "4.4e+13", "log10_rate_constant_per_s": {"rev-vdW-DF2": [7.0, 8.2, 9.0], "r²SCAN+rVV10": [7.2, 8.4, 9.2], "optB88-vdW": [6.6, 7.9, 8.8], "RPBE": [9.0, 9.8, 10.4], "range": [2.4, 1.9, 1.6], "range_without_RPBE": [0.6, 0.5, 0.4]}}, "backward": {"rev-vdW-DF2_zero_point_change_to_the_top_eV": -0.06, "rev-vdW-DF2_prefactor_over_the_top_at_300_°C_per_s": "1.3e+10", "log10_rate_constant_per_s": {"rev-vdW-DF2": [8.4, 8.7, 8.9], "r²SCAN+rVV10": [10.0, 10.0, 10.0], "optB88-vdW": [7.8, 8.2, 8.4], "RPBE": [5.1, 5.9, 6.5], "range": [4.9, 4.1, 3.5], "range_without_RPBE": [2.2, 1.8, 1.6]}}}, "in_rev-vdW-DF2": {"apart": {"Ru(C2H5)Cl3*": "Ru to 4 Al; C to 1 Al; Cl to 1 Al (×3)", "H*": "H to 1 Al", "RuCl3*": "Ru to 4 Al and 1 Ru; Cl to 1 Al (×3)", "C2H6*": "no bond to the slab"}, "along_the_path": {"before": {"eV_against_the_top_on_the_structures_mesh": -0.73, "parting_Ru1–C2_Å": 2.14, "forming_C2–H12_Å": 2.33, "bonded": "Ru to 4 Al; Cl to 1 Al (×3); H to 1 Al"}, "top": {"eV_against_the_top_on_the_structures_mesh": 0.0, "parting_Ru1–C2_Å": 2.33, "forming_C2–H12_Å": 1.36, "bonded": "Ru to 4 Al; Cl to 1 Al (×3)"}, "after": {"eV_against_the_top_on_the_structures_mesh": -0.27, "parting_Ru1–C2_Å": 3.1, "forming_C2–H12_Å": 1.12, "bonded": "Ru to 4 Al and 1 Ru; Cl to 1 Al (×3)"}}, "at_the_top": {"bonds_to_the_slab_Å": {"Ru1–Al(s)": [2.43, 2.77, 2.79, 3.0], "Cl9–Al(s)": [2.27], "Cl10–Al(s)": [2.25], "Cl11–Al(s)": [2.27]}, "own_bonds_Å": {"Ru1–C2": 2.33, "C2–C5": 1.53, "Ru1–Cl9": 2.43, "Ru1–Cl10": 2.78, "Ru1–Cl11": 2.43, "Ru1–H12": 1.64, "C2–H12": 1.36}, "bader_charge_e": -2.62, "bader_charges_e": {"Ru1": -0.33, "C2": -0.12, "C5": 0.05, "Cl9": -0.73, "Cl10": -0.81, "Cl11": -0.73}, "work_function_eV": {"clean": 3.36, "with_it": 4.23}, "largest_move_of_a_slab_atom_Å": 0.23, "wavenumbers_cm-1": "591i 44 61 62 84 90 107 117 135 145 160 223 229 236 252 265 271 299 448 655 766 961 1020 1055 1210 1281 1362 1407 1441 1443 2001 2908 2931 2981 2998 3039", "structure_Å": "Ru1 0.00 0.00 1.94; C2 0.21 -1.03 4.02; H3 1.21 -1.45 4.23; H4 -0.54 -1.80 4.24; C5 -0.03 0.19 4.91; H6 -1.03 0.62 4.75; H7 0.03 -0.13 5.97; H8 0.71 0.97 4.75; Cl9 -2.36 -0.37 2.38; Cl10 -0.55 2.67 2.47; Cl11 2.32 0.58 2.38; H12 0.29 -1.41 2.71; Al(s) 0.33 -1.68 0.22; Al(s) -0.50 2.42 0.23; Al(s) 1.97 0.75 0.14; Al(s) -2.13 -0.06 0.14"}}, "doubts": ["Some of these results are doubtful; see the notes after them."], "notes_on_the_results": {"doubts": ["RuCl3* is 0.34 eV higher in rev-vdW-DF2 in the lowest pose found with no bond past the usual limit.", "The minimum just before the top, with the reactants side by side, lies 0.14 eV below them apart, so the barrier from there is that much higher."]}, "run_times": ["a search for a fragment's poses with the learned potential PET-MAD (95 atoms): 584 s on 16 vCPUs (AMD EPYC).", "a search for a step's saddles with the learned potential PET-MAD (96 atoms): 2,651 s on 16 vCPUs (Intel Xeon).", "rev-vdW-DF2 search for a saddle and its ends in our DFT code, with the learned potential PET-MAD choosing the steps (96 atoms): 578 s on 16 vCPUs (AMD EPYC).", "rev-vdW-DF2 relaxation of a slab in our DFT code (84 atoms): 28 s on 16 vCPUs (AMD EPYC).", "rev-vdW-DF2 single point on a slab in our DFT code, with a search for lower electronic states, 3 runs (84 to 96 atoms): 17 to 499 s each on 16 vCPUs (AMD EPYC).", "r²SCAN+rVV10 single point on a slab in our DFT code, with a search for lower electronic states, 2 runs (84 to 96 atoms): 123 to 163 s each on 16 vCPUs (AMD EPYC).", "optB88-vdW single point on a slab in our DFT code, with a search for lower electronic states, 2 runs (84 to 96 atoms): 52 to 53 s each on 16 vCPUs (AMD EPYC).", "RPBE single point on a slab in our DFT code, with a search for lower electronic states, 2 runs (84 to 96 atoms): 26 to 53 s each on 16 vCPUs (AMD EPYC, Intel Xeon).", "searches for saddles and their ends with a learned potential, and not DFT (96 atoms): 39 s on one shared H100.", "rev-vdW-DF2 force constants of an adsorbate by finite differences in our DFT code, 2 runs (96 atoms): 575 to 695 s each on 16 vCPUs (AMD EPYC)."]}